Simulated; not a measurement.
{"formula": "Sr3CrSbO7", "space_group": "I4mm", "property": "phonon spectrum", "method": {"name": "harmonic phonons by finite displacements in r²SCAN+U", "program": "Our DFT code for the forces and phonopy 4.13 for the interpolation, with our own scripts for the force constants and sums", "known_error": "In our tests of r²SCAN, 11 of 136 crystals with a measured structure had an imaginary mode, and in 7 crystals whose lowest mode was at 20i to 73i cm⁻¹, VASP's lay within 9 cm⁻¹ of it."}, "notes": ["The force constants are from frozen waves at 5 distinct wavevectors, on a superlattice that is at least 7 Å across.", "Its magnetic state has less symmetry than its space group, as has any distortion that comes with it, which can split modes, and where it makes two kinds of one named point, the softer is listed.", "The LO–TO splitting is from Born charges and ε∞ found by perturbation theory in our DFT code with PBEsol+U, on the crystal as relaxed in PBEsol+U, with a U of 2.8 eV on Cr, so the longitudinal modes and the highest frequency are less sure than the rest.", "The optical frequencies at Γ are without the shift of the longitudinal modes.", "The zone's boundary is listed only where a wave doubles the cell.", "The dispersion's lines are in the reciprocal axes of the conventional cell, and run from Γ up to the wave that doubles the primitive cell. A point with * is interpolated, which is least sure for the lowest branches, and can make a real mode imaginary. At ζ = 0 the longitudinal modes have their shift for that direction. On a superlattice under 10 Å across, a low mode with * can be off by half or more, as one was in our test of HfVGe. The moments make some equivalent directions unlike. Each line is only one of those, and its indices don't say which.", "A negative frequency is an imaginary one.", "Wavevectors q are in the reciprocal axes of the conventional cell.", "The values leave out spin–orbit coupling.", "The remaining notes are on the crystal's structure and ground state.", "In our tests on oxides, the gap in r²SCAN with a U missed measured ones by 0.5 eV on average, and was about as often too wide as too narrow.", "r²SCAN+U can choose the wrong magnetic order, or give one to a crystal that really has none."], "caution": "Some of these results are doubtful; see the notes after them.", "values": {"has_imaginary_modes": true, "most_imaginary_frequency_cm-1": -122, "most_imaginary_at": "q = (1/2, 1/2, 0)", "highest_frequency_cm-1": 856, "optical_frequencies_at_gamma_cm-1": [79, 79, 104, 104, 126, 128, 128, 166, 166, 179, 206, 220, 230, 230, 248, 252, 252, 270, 270, 284, 284, 324, 354, 376, 376, 458, 542, 542, 583, 620, 739, 746, 746], "highest_longitudinal_frequency_at_gamma_cm-1": 801, "frequencies_at_zone_boundary_cm-1": {"q = (1/2, 1/2, 0)": [-122, -66, -52, 112, 117, 122, 126, 127, 136, 139, 154, 167, 180, 196, 216, 223, 242, 255, 277, 337, 338, 375, 376, 386, 388, 389, 406, 406, 465, 539, 551, 580, 655, 662, 744, 856], "q = (1/2, 0, 1/2)": [-27, 101, 103, 106, 112, 121, 130, 132, 142, 151, 171, 178, 189, 208, 240, 243, 257, 261, 267, 292, 304, 314, 318, 340, 361, 371, 414, 431, 472, 534, 556, 564, 652, 722, 748, 821], "q = (0, 0, 1)": [48, 48, 57, 57, 92, 96, 107, 107, 128, 128, 166, 166, 192, 204, 227, 227, 237, 248, 257, 257, 268, 268, 284, 284, 324, 376, 376, 403, 476, 542, 542, 620, 662, 746, 746, 762]}, "dispersion_cm-1": {"(ζ, 0, 0)": {"ζ = 0": [0, 0, 0, 79, 80, 104, 105, 126, 128, 136, 166, 179, 193, 206, 220, 230, 231, 248, 252, 253, 270, 278, 284, 320, 324, 354, 376, 429, 458, 542, 583, 603, 620, 739, 746, 801], "ζ = 1/2*": [-27, 101, 103, 106, 114, 119, 130, 133, 142, 151, 170, 180, 189, 206, 241, 244, 257, 261, 267, 293, 304, 314, 318, 340, 362, 370, 414, 432, 472, 534, 556, 563, 652, 722, 748, 821], "ζ = 1": [48, 48, 57, 57, 92, 96, 107, 107, 128, 128, 166, 166, 192, 204, 227, 227, 237, 248, 257, 257, 268, 268, 284, 284, 324, 376, 376, 403, 476, 542, 542, 620, 662, 746, 746, 762]}, "(ζ, ζ, 0)": {"ζ = 0": [0, 0, 0, 79, 80, 104, 105, 126, 128, 136, 166, 179, 193, 206, 220, 230, 231, 248, 252, 253, 270, 278, 284, 320, 324, 354, 376, 429, 458, 542, 583, 603, 620, 739, 746, 801], "ζ = 1/4*": [87, 97, 99, 112, 113, 120, 127, 138, 140, 152, 156, 167, 192, 202, 204, 230, 231, 255, 261, 290, 304, 324, 345, 358, 359, 369, 392, 421, 459, 554, 555, 568, 650, 708, 727, 844], "ζ = 1/2": [-122, -66, -52, 112, 117, 122, 126, 127, 136, 139, 154, 167, 180, 196, 216, 223, 242, 255, 277, 337, 338, 375, 376, 386, 388, 389, 406, 406, 465, 539, 551, 580, 655, 662, 744, 856]}, "(0, 0, ζ)": {"ζ = 0": [0, 0, 0, 79, 79, 104, 104, 128, 128, 150, 166, 166, 179, 209, 230, 230, 232, 248, 252, 252, 270, 270, 284, 284, 324, 376, 376, 399, 473, 542, 542, 618, 658, 746, 746, 758], "ζ = 1/2*": [28, 28, 48, 71, 71, 106, 106, 128, 128, 131, 166, 166, 187, 206, 229, 229, 235, 248, 255, 255, 269, 269, 284, 284, 324, 376, 376, 401, 475, 542, 542, 619, 660, 746, 746, 760], "ζ = 1": [48, 48, 57, 57, 92, 96, 107, 107, 128, 128, 166, 166, 192, 204, 227, 227, 237, 248, 257, 257, 268, 268, 284, 284, 324, 376, 376, 403, 476, 542, 542, 620, 662, 746, 746, 762]}}, "density_of_states": {"bin_width_cm-1": 50, "percent_of_modes": [1, 5, 18, 11, 10, 10, 7, 9, 4, 2, 3, 6, 2, 2, 5, 0, 2, 1], "percent_imaginary": 1.2}, "mean_frequency_cm-1": null, "zero_point_energy_meV_per_atom": null, "vibrational_entropy_J_per_K_mol_atoms": null, "isochoric_heat_capacity_J_per_K_mol_atoms": null}, "structure": {"cell": {"a": 3.942, "c": 20.743}, "sites": [["Sr", "2a", 0, 0, 0], ["Sr", "2a", 0, 0, 0.1628], ["Sr", "2a", 0, 0, 0.3712], ["Cr", "2a", 0, 0, 0.5773], ["Sb", "2a", 0, 0, 0.7765], ["O", "2a", 0, 0, 0.483], ["O", "2a", 0, 0, 0.6845], ["O", "2a", 0, 0, 0.8719], ["O", "4b", 0, 0.5, 0.0828], ["O", "4b", 0, 0.5, 0.2808]], "relaxed_in": "r²SCAN+U (U = 1 eV on Cr)", "starting_structure": "a calculated one, made by putting other elements into a structure from the Materials Project or the Crystallography Open Database and relaxing it with the learned potential PET-OMat"}, "ground_state": {"method": "r²SCAN+U", "program": "our DFT code", "energy_above_hull_meV_per_atom": 22, "magnetic_order": "antiferromagnetic"}, "notes_on_the_results": {"notes": ["There are imaginary modes at 3 of the 5 wavevectors that were calculated. The lowest calculated mode is 122i cm⁻¹ at q = (1/2, 1/2, 0). It has 100% of its kinetic energy on O, and moves the atoms mostly perpendicular to c. O moves furthest. So the crystal would distort at 0 K, unless zero-point motion prevents it. Heat can make such a structure stable, which harmonic phonons can't show.", "The sums over the modes don't count as values, since they need every mode to be real. With every imaginary mode, which is 1.2% of all, taken as a real one of the same size, the sums over the zone give a mean frequency of 313 cm⁻¹, a zero-point energy of 58.2 meV per atom, and at 298 K an entropy of 23.0 and a heat capacity of 20.1 J/(K·mol of atoms). The lowest gap in the spectrum runs from 476 to 534 cm⁻¹.", "The forces are those of its calculated antiferromagnetic order at 0 K."]}, "run_times": {"this_property": ["Our DFT code, r²SCAN+U single point, 97 runs (spin-polarised): from 52 s (24 atoms, 160 k-points) to 2.9 min (48 atoms, 80 k-points) on 16 vCPUs (AMD EPYC), summing to 2.9 h.", "Our DFT code, PBEsol+U single point, 4 runs (24 atoms, spin-polarised): from 14 s (20 k-points, light settings) to 29 s (36 k-points) on 4 vCPUs (AMD EPYC), summing to 79 s.", "Our DFT code, PBEsol+U single point, 2 runs (24 atoms, spin-polarised): 29 s (189 k-points) and 30 s (160 k-points) on 16 vCPUs (AMD EPYC).", "Our DFT code, PBEsol+U search for the lowest filling of the orbitals, 2 runs (24 atoms, 15 k-points, spin-polarised, light settings): 11 to 14 s each on 4 vCPUs (AMD EPYC).", "Our DFT code, PBEsol+U relaxation (24 atoms, 72 k-points, spin-polarised, 8 steps): 37 s on 16 vCPUs (AMD EPYC).", "Our DFT code, PBEsol+U single point with band energies, 2 runs (24 atoms, 189 k-points, spin-polarised): 26 s (bands at 10 k-points) and 44 s (bands at 80 k-points) on 16 vCPUs (AMD EPYC).", "Our DFT code, PBEsol+U DFPT permittivity and Born charges with their ground state (24 atoms, 189 k-points, further k-points of its own for the field's response, spin-polarised): 2.6 min on 16 vCPUs (AMD EPYC).", "phonopy, phonon spectrum and thermal properties from given force constants (12 atoms): 4 s on 4 vCPUs (Intel Xeon).", "phonopy, phonon density of states from given force constants (12 atoms): 3 s on 4 vCPUs (Intel Xeon).", "phonopy, phonon dispersion from given force constants (12 atoms): 2 s on 4 vCPUs (Intel Xeon).", "Together these used 49 vCPU-hours."]}}